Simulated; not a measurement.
{"formula": "CaMn2SnO6", "space_group": "R3", "property": "magnetic ground state among collinear orders", "method": {"name": "r²SCAN+U (U = 1.7 eV on Mn)", "program": "dft", "known_error": "On oxides and halides with a U in our tests, it told rightly whether a magnet has a net moment or is an antiferromagnet in 158 of 184, missed measured ordered moments by 0.3 μB on average, and gave an order to 10 of 11 that really have none. Its competing phases and elements may have used one too. Put on one zero, their energies agreed within 0.13 meV per atom in nine of ten, but about one magnetic run in fifty ended in another state."}, "notes": ["The moments are spins alone, and a site's is that within a sphere whose radius is about 0.4 of its atom's shortest bond.", "A label such as Mn1 counts that element's sites, in the structure's order.", "The values with spin–orbit coupling rest on a further run, with no atom moved and the spins started along c. All the others leave it out.", "In our tests on oxides, the gap in r²SCAN with a U missed measured ones by 0.5 eV on average, and was about as often too wide as too narrow."], "caution": "Some of these results are doubtful; see the notes after them.", "structure": {"cell": {"a": 5.279, "c": 14.462}, "sites": [["Ca", "3a", 0, 0, 0], ["Mn", "3a", 0, 0, 0.213], ["Mn", "3a", 0, 0, 0.7265], ["Sn", "3a", 0, 0, 0.5197], ["O", "9b", 0.0372, 0.365, 0.7952], ["O", "9b", 0.0766, 0.7392, 0.2825]], "relaxed_in": "r²SCAN+U (U = 1.7 eV on Mn)", "starting_structure": "a calculated one from the Alexandria database"}, "values": {"magnetic_order": "ferromagnetic", "kind_of_order_is_decided_in_this_method": true, "net_moment_μB_per_formula_unit": 8.0, "magnetisation_T": 0.8, "site_moments_μB": {"Mn1": 2.9, "Mn2": 4.07}, "with_spin_orbit": {"sizes_of_spin_moments_μB": {"Mn": {"from": 2.9, "to": 4.07}}, "net_spin_moment_μB_per_formula_unit": 8.0}, "without_it_on_the_same_k_points": {"sizes_of_spin_moments_μB": {"Mn": {"from": 2.9, "to": 4.07}}, "net_spin_moment_μB_per_formula_unit": 8.0}, "list_of_orders": [{"order": "parallel spins", "energy_meV_per_magnetic_atom": 0}, {"order": "spins opposed in 1/6 of the Mn1–Mn2 pairs at 3.77 Å and 1/6 at 4.01 Å", "energy_meV_per_magnetic_atom": 14.0}, {"order": "spins opposed in all of the Mn1–Mn2 pairs at 3.77 Å and none at 4.01 Å", "energy_meV_per_magnetic_atom": 18.9}, {"order": "spins opposed in 1/3 of the Mn1–Mn2 pairs at 3.77 Å and 1/3 at 4.01 Å", "energy_meV_per_magnetic_atom": 31}, {"order": "spins opposed in none of the Mn1–Mn2 pairs at 3.77 Å and all at 4.01 Å", "energy_meV_per_magnetic_atom": 64}]}, "ground_state": {"method": "r²SCAN+U", "program": "dft", "energy_above_hull_meV_per_atom": 58}, "notes_on_the_results": {"notes": ["By their coarse meshes of k-points, the list's energies can be several meV off.", "The pairs that O bridges at over 140° are Mn–O–Mn at 4.01 Å (150°).", "This is the lowest state found from nine collinear starts. The list's distances and energies, per Mn, are from rougher runs with fewer k-points, on the structure relaxed from parallel spins. An order that turns over less often, as with two layers up and two down, lies closer to parallel spins, at +14.0 meV per Mn in the rougher runs, but isn't counted as the best other state. At least one more order whose period is longer than the shortest in its direction lies closer too, and isn't counted either. The list leaves out further states, from +32 up."]}}